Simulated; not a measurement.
{"formula": "Sm2MgIrO6", "space_group": "P2_1/c", "property": "Mössbauer parameters", "of": {"nucleus": "193Ir"}, "method": {"name": "r²SCAN", "program": "our DFT code", "known_error": "These runs use our DFT code's usual PAW data, as the ground state did."}, "notes": ["The hyperfine field rests on the calculated magnetic order, leaves out its orbital and dipolar parts, which can be as large, and isn't given as a value. It has hardly been tested at this nucleus, and may be several times off.", "Spin–orbit coupling is left out, which can move the gradients at and beside Ir. In our tests it moved some heavy elements' by next to nothing, and Bi's in Bi₂Se₃ by over half.", "The gradients are those of the magnetic state, whose order, uneven filling of the orbitals or slight distortion can give a site a gradient or an asymmetry that the structure's symmetry forbids.", "The gradient at Ir depends on how its open d shell is filled, which spin–orbit coupling, left out here, can change. In our tests on four salts of Fe with nearly degenerate d orbitals, the splittings were mostly 1.6 to 3 times too large.", "The remaining notes are on the crystal's structure and ground state.", "Sm is calculated as trivalent, with its 4f electrons held in the core, so their moment and levels are left out. Its PAW file is pslibrary's, regenerated with an added f projector that was set by agreement with VASP.", "Sm's empty 4f level may really lie below the conduction band, and narrow the gap.", "The ground state's values with spin–orbit coupling are our DFT code's without it, plus the changes that VASP finds in r²SCAN, since our DFT code can't add it with our PAW files that hold 4f electrons in the core.", "The magnetic orders were compared without spin–orbit coupling, which is strong on Ir, and can change which is lowest.", "r²SCAN can choose the wrong magnetic order, or give one to a crystal that really has none."], "caution": "The crystal's structure or ground state is in some doubt; see the notes after the results.", "structure": {"cell": {"a": 5.386, "b": 5.723, "c": 9.399, "beta": 125.06}, "sites": [["Sm", "4e", 0.27, 0.0689, 0.748], ["Mg", "2a", 0, 0, 0], ["Ir", "2d", 0.5, 0, 0.5], ["O", "4e", 0.1487, 0.0311, 0.2528], ["O", "4e", 0.2473, 0.7011, 0.0547], ["O", "4e", 0.3659, 0.2044, 0.053]], "relaxed_in": "r²SCAN", "starting_structure": "a calculated one from the Materials Project"}, "values": {"sites": {"Ir": {"isomer_shift_mm_per_s": -1.03, "quadrupole_splitting_mm_per_s": -4.58, "Vzz_1e21_V_per_m2": -29.5, "asymmetry": 0.23, "Vzz_axis": "towards a neighbouring O", "contact_hyperfine_field_T": null}}}, "ground_state": {"method": "r²SCAN", "program": "our DFT code", "energy_above_hull_meV_per_atom": 0, "magnetic_order_without_4f_moments": "antiferromagnetic"}, "notes_on_the_results": {"notes": ["The parameters are for atoms at rest. Velocities are for the γ ray of 73 keV. The splitting has the sign of eQVzz, for the ground level's tabulated quadrupole moment Q of +751 mb (Stone, IAEA, INDC(NDS)-0833, 2021).", "At Ir the calculation gives a contact hyperfine field of size 32.6 T.", "By Löwdin's projections in our DFT code, Ir's d orbitals hold 7.04 electrons, and dxy + dx²−y² − (dxz + dyz)/2 − dz² is −0.53, with z along the axis of Vzz. These counts move charge from anions to cations, so they compare only between sites with like neighbours, and to about 0.03 electron. A positive imbalance makes Vzz more positive, but uneven p orbitals, which aren't counted, often outweigh it.", "The isomer shift is against Ir metal, from the density at the nucleus by a straight line that is fitted to the measured shifts of 7 sites. So few sites make the known error itself unsure, and five of them are complex ions, which we calculated in salts of our own choice. Any hyperfine field from the 4f moments of Sm is left out.", "The remaining notes are on the crystal's structure and ground state.", "The ground state's band edges weren't searched for again with spin–orbit coupling, so its gap with that may be too wide.", "Without a U, the gap in r²SCAN of a compound with moments on an open d shell can be several times too narrow.", "Spin–orbit coupling takes the ground state's largest spin moment from 0.45 to 0.28 μB, as VASP has it in r²SCAN."]}, "run_times": {"this_property": ["Our DFT code, r²SCAN single point with electric field gradients (40 atoms, 96 k-points, spin-polarised): 80 s on 16 vCPUs (Intel Xeon).", "Our DFT code, r²SCAN single point (40 atoms, 96 k-points, spin-polarised): 66 s on 16 vCPUs (AMD EPYC).", "Together these used 39 vCPU-minutes."]}}